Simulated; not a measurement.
{"formula": "CsYBe2F8", "space_group": "R32", "property": "refractive index and optical absorption", "method": {"name": "r²SCAN by independent particles, moved to HSE06's gap, without excitons, local fields, phonons or spin–orbit coupling", "program": "dft", "known_error": "In our tests on 54 crystals with direct gaps over 1.2 eV, it missed the refractive index measured below the gap by 3% on average, while Abbe numbers were about a quarter too high, and absorption near the edge was often only half the measured."}, "notes": ["The onsets rest on HSE06's gap, which is too narrow in such halides, and leave out excitons, which lower a real edge and so take back part of that error. In our tests on five, that gap lay from 1.5 eV under the measured edge of absorption to 0.3 above it.", "The remaining notes are on the crystal's structure and ground state.", "The gap of a halide in r²SCAN is typically 25 to 35% too narrow, by our tests."], "caution": "Some of these results are doubtful; see the notes after them.", "structure": {"cell": {"a": 5.002, "c": 26.777}, "sites": [["Cs", "3a", 0, 0, 0], ["Y", "3b", 0, 0, 0.5], ["Be", "6c", 0, 0, 0.2405], ["F", "6c", 0, 0, 0.2958], ["F", "18f", 0.032, 0.3887, 0.8843]], "relaxed_in": "r²SCAN", "starting_structure": "a calculated one from the Alexandria database"}, "values": {"refractive_index_at_long_wavelengths": 1.4, "electronic_permittivity": 1.95, "refractive_index_at_589_nm": 1.4, "refractive_index_at_589_nm_by_polarisation": {"across c": 1.4, "along c": 1.41}, "birefringence_at_long_wavelengths": 0.009, "birefringence_at_589_nm": 0.009, "abbe_number": 100, "onset_of_direct_absorption_at_1_per_μm_eV": 9.15, "onset_above_band_gap_eV": 0.27, "onset_of_direct_absorption_at_10_per_μm_eV": 10.06, "direct_absorption_at_589_nm_per_μm": 0, "efficiency_of_an_ideal_solar_cell_0.5_μm_thick_by_direct_absorption_percent": 0.0}, "ground_state": {"method": "r²SCAN", "program": "dft", "energy_above_hull_meV_per_atom": 55, "magnetic_order": "none"}, "notes_on_the_results": {"notes": ["Every transition is moved up by 1.38 eV, which makes the least direct gap 8.93 eV, as in HSE06. The band gap in HSE06 is 8.88 eV, and without phonons nothing is absorbed between the two.", "The transition across r²SCAN's least direct gap, at Γ, is weak: its Kane energy 2|p|²/m is 0.66 eV, as a mean over polarisations (0.98 across c and 0.00 along c). That is summed over the 2 transitions within about 0.03 eV of the lowest. The first transition at that point whose mean Kane energy is 1 eV or more lies 0.94 eV higher.", "Some polarisation reaches 1 per μm at 9.01 eV, and at 9.42 eV all of them do, a spread of 0.41 eV. By axis, it is first reached at 9.01 eV across c and 9.42 eV along c. In between, the strongest absorption falls back to 1.3 per μm, at 9.42 eV.", "Up to 16 eV, the mean ε₂, smoothed by 0.1 eV, has 5 peaks, of which the lowest in energy and the most prominent are 1.2 at 11.2 eV, 2.7 at 13.2 eV, 1.9 at 13.9 eV and 1.9 at 15.1 eV.", "Spin–orbit coupling, which is left out, narrows the band gap by 0.05 eV, and may move the onsets by as much."]}, "run_times": {"this_property": ["HSE06 single point with band energies (12 atoms, 32 k-points, bands at 2 k-points): 11 s on 16 vCPUs (AMD EPYC).", "r²SCAN single point with independent-particle optics (12 atoms, 108 k-points, 94 bands, k·p interpolation between the k-points): 53 s on 4 vCPUs (Intel Xeon).", "r²SCAN single point with independent-particle optics (12 atoms, 108 k-points, 1 k-point for the optics, 37 empty bands): 20 s on 4 vCPUs (Intel Xeon).", "Together these used 7.8 vCPU-minutes."]}}